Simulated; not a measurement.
{"formula": "Ta3N5", "space_group": "Cmcm", "property": "point defect", "of": {"defect": "Ti on Ta's site", "site": ["Ta", "4c", 0, 0.1968, 0.25]}, "method": {"name": "r²SCAN supercell at one k-point, searched from several starting structures in PBEsol, corrected for its size, and set against HSE06's band edges, with the energies of the states that are stable or nearly so from a larger supercell of 160 atoms", "program": "VASP 6.6.1, with our DFT code for the band edges and the permittivity, and pydefect 0.10.1 for the correction", "known_error": "Twenty-four acceptors' levels were 0.26 eV from measured ones on average, and mostly too deep; formation energies were 0.5 eV off for Schottky and Frenkel pairs, nearly all in halides, and a like calculation of neutral oxygen vacancies was 0.8 eV off; those tests had no larger supercell, with which 21 acceptors' error fell from 0.22 to 0.16 eV."}, "notes": ["Where Ti has a partly filled d or f shell, its levels are less sure, since r²SCAN misplaces such a shell.", "The remaining notes are on the crystal's structure and ground state.", "The gap in r²SCAN is typically 20 to 30% too narrow, by our tests."], "caution": "Some of these results are doubtful; see the notes after them.", "structure": {"cell": {"a": 3.873, "b": 10.26, "c": 10.296}, "sites": [["Ta", "4c", 0, 0.1968, 0.25], ["Ta", "8f", 0, 0.1334, 0.56], ["N", "4c", 0, 0.7631, 0.25], ["N", "8f", 0, 0.047, 0.1188], ["N", "8f", 0, 0.3079, 0.0741]], "relaxed_in": "r²SCAN", "starting_structure": "a measured one from the Crystallography Open Database"}, "values": {"host_band_gap_eV": 2.24, "stable_charges": [3, -1], "transition_levels": [{"charges": "+3/-1", "above_valence_band_eV": 0.85, "below_conduction_band_eV": 1.38}], "formation_energy_with_fermi_level_at_valence_band_top_eV": {"+3": -0.52, "+2": 0.57, "+1": 1.92, "-1": 2.9, "-2": 5.58}, "formation_energy_with_fermi_level_in_mid_gap_eV": 1.78, "growth_for_these_energies": {"chemical_potentials_from_elements_at_0_K_eV": {"Ti": -3.13, "Ta": -1.7}, "in_equilibrium_with": ["solid TaN from the Materials Project", "solid TiTa₉N₁₂ from our own calculations"]}}, "ground_state": {"method": "r²SCAN", "program": "our DFT code", "energy_above_hull_meV_per_atom": 0, "magnetic_order": "none"}, "notes_on_the_results": {"notes": ["Charges from +3 to −2 were calculated, in a supercell of 80 atoms whose images lie 10.3 Å apart. There, at one mean-value k-point, away from Γ, VASP relaxed 62 defect structures with PBEsol, and then, with r²SCAN, the best at each charge that the defect held. A relaxation stops, often at its first step in the second functional, once it is predicted to gain under 4 meV more in the first or 8 meV in the second, and that gain is counted. One that runs out of steps may have up to 50 meV left. The size correction (after Kumagai and Oba) uses a static permittivity of 33 to 56 by axis. Each of two sites of Ta had its own search through the charges. The numbers here are for the site Ta1, on which the defect costs least in r²SCAN, to within 0.05 eV, at a charge of +3.", "Aligned by the mean electrostatic potential, HSE06's valence-band top lies 0.43 eV below r²SCAN's, and its conduction-band bottom 0.22 eV above r²SCAN's, whose gap is 1.58 eV with the supercell's settings. These values leave out spin–orbit coupling, which hardly changes the ground state's gap. Unless it is said below, a deep level stays put while those edges move, so its depth changes by that edge's shift.", "With r²SCAN, VASP also relaxed the states that are stable or nearly so in a larger supercell, of 160 atoms whose images lie 12.9 Å apart, and corrected them likewise. That changed their energies by −0.36 eV at +3, −0.32 eV at +2, −0.29 eV at +1, −0.16 eV at 0 and +0.01 eV at −1. The results include those changes, while the structures and any other state's energy are the first cell's. Counting from the valence-band top, the first cell alone gave (+3/−1) at 0.76 eV.", "The level (+3/−1) takes more than one electron at once (negative U), and there the charge +2 lies 0.24 eV higher, +1 lies 0.74 eV higher and 0 lies 0.85 eV higher by a hydrogen-like estimate.", "At a charge of −1, it has 6 N at 2.04 to 2.13 Å, where Ta had 6 N at 2.05 to 2.14 Å. At a charge of +3, it has 6 N at 2.00 to 2.06 Å, where Ta had 6 N at 2.05 to 2.14 Å, and 2 N atoms have moved 0.8 Å off their sites.", "By these energies the crystal can't form from N₂ at 1000 K and 1 bar (−1.03 eV for N), so the growth that needs the least of that gas is taken, whether or not it is the best.", "The levels on the other site are only for information, and are from r²SCAN's energies in the first supercell, counted from HSE06's valence-band top. On Ta2 it costs 0.09 eV less in mid-gap, and has (+3/−1) at 0.58 eV.", "With the Fermi level less than 0.17 eV above the valence-band top its energy is below zero, so it would form until it had pushed the Fermi level back.", "At a charge of −2, where it isn't stable, the last carriers may be the band's own, which only so small a cell holds near the defect. This Ti has no valence electron left to give once the defect's charge is −1, so at +3 the further holes are on the host's atoms, some of which may have formed a new bond. Only the nearest neighbours are listed, so longer bonds may be left out. An element's sites are numbered in the order in which the structure lists them."]}, "run_times": {"this_property": ["Our DFT code, r²SCAN single point (16 atoms, 48 k-points): 7 s on 4 vCPUs (AMD EPYC).", "Our DFT code, HSE06 single point with band energies (16 atoms, 81 k-points, bands at 10 k-points): 2.4 min on 16 vCPUs (AMD EPYC).", "Our DFT code, r²SCAN single point with band energies (16 atoms, 96 k-points, bands at 4 k-points): 10 s on 4 vCPUs (AMD EPYC).", "Our DFT code, r²SCAN DFPT Γ-point phonons, permittivity and Born charges with their ground state (16 atoms, 80 k-points, further k-points of its own for the field's response): 58 s on 16 vCPUs (Intel Xeon).", "pydefect, finite-size charge corrections, 74 runs: 2 to 4 s each on 4 vCPUs (AMD EPYC), summing to 3.1 min.", "Its runs, timed or not, include those on the perfect crystal, and any on an element, but not those behind its hull of competing phases."]}}